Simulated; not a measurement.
{"formula": "In2Ge2O7", "space_group": "Fd-3m", "property": "point defect", "of": {"defect": "Ge vacancy"}, "method": {"name": "HSE06 supercell at one k-point, with the atoms held where r²SCAN left them after a search in PBEsol, and corrected for its size, with a higher spin's energy counted from its closed shell's by a second code", "program": "VASP 6.6.1, with our DFT code for the band gap and the permittivities, our DFT code for the energy of a higher spin against its closed shell, and pydefect 0.10.1 for the correction", "known_error": "This sort of defect wasn't checked systematically, but donors' levels deeper than 0.1 eV were 0.3 eV from measured ones on average, and anion vacancies' 0.5 eV. None of those checks against measurement had a state whose energy was counted from its closed shell's by a second code, as one is here."}, "notes": ["At a charge of −2 or above, the vacancy's holes can bond the anions around it in many ways. So further starting structures brought those anions together, or moved one towards the empty site. The most promising new structures, if any, were also relaxed in r²SCAN, and count where it finds them clearly lower. A still lower one isn't ruled out.", "The remaining notes are on the crystal's structure and ground state.", "The gap of an oxide of Zn, Cd, In or tetravalent Sn in r²SCAN is often half the real one."], "caution": "Some of these results are doubtful; see the notes after them.", "structure": {"origin_choice": 2, "cell": {"a": 9.738}, "sites": [["In", "16c", 0, 0, 0], ["Ge", "16d", 0.5, 0.5, 0.5], ["O", "8a", 0.125, 0.125, 0.125], ["O", "48f", 0.4214, 0.125, 0.125]], "relaxed_in": "r²SCAN", "starting_structure": "a calculated one from the Materials Project"}, "values": {"host_band_gap_eV": 3.09, "stable_charges": null, "transition_levels": [{"charges": "+4/+3", "above_valence_band_eV": 0.92, "below_conduction_band_eV": 2.17}, {"charges": "+3/0", "above_valence_band_eV": null, "below_conduction_band_eV": null}, {"charges": "0/-2", "above_valence_band_eV": null, "below_conduction_band_eV": null}, {"charges": "-2/-4", "above_valence_band_eV": null, "below_conduction_band_eV": null}]}, "ground_state": {"method": "r²SCAN", "program": "our DFT code", "energy_above_hull_meV_per_atom": 0, "magnetic_order": "none"}, "notes_on_the_results": {"notes": ["Charges from +4 to −4 were calculated, in a supercell of 88 atoms whose images lie 9.7 Å apart. There, at one mean-value k-point, away from Γ, VASP relaxed 70 defect structures with PBEsol, and then, with r²SCAN, the best at each charge that the defect held. A relaxation stops, often at its first step in the second functional, once it is predicted to gain under 4 meV more in the first or 8 meV in the second, and that gain is counted. One that runs out of steps may have up to 50 meV left. The size correction (after Kumagai and Oba) uses a static permittivity of 19.8.", "VASP then ran HSE06 on ten of the defect's structures and on the perfect cell, with the atoms held. Those are the states that were stable in r²SCAN or might become so, and the hybrid hasn't tested any other charge. The valence-band top is the perfect cell's highest level, moved by r²SCAN's step from its k-point to the true top, and the gap of 3.1 eV is HSE06's by our DFT code.", "The study in r²SCAN has these doubts. The closed shell at a charge of +2 came out unstable beside a stable open one, from whose structure it wasn't started. So a lower form or spin of it may have been missed, and its energy and levels aren't settled. That charge may be the lowest in mid-gap, so the energy there isn't settled. With the Fermi level at the conduction-band bottom, In on Ge's site and a distant vacancy of In together may cost less, so there this vacancy may turn into such a pair. The hybrid ran only on its structures, so a level beside a charge of +2 isn't settled here either.", "A hybrid can put a charge's structures and spins in another order than r²SCAN does, and tends to favour bonds between anions. So any other one that r²SCAN had relaxed was to be repeated too, if by r²SCAN's differences of energy it would come within 0.2 eV of being stable in HSE06, or within 0.8 eV where it has more such bonds than r²SCAN's choice. That added one run, at a charge of +3, but that changes none of the stable states.", "The level (+4/+3) lies 0.92 eV above the valence-band top and 2.17 eV below the conduction-band bottom. (+3/0) isn't settled, and came out 1.44 eV above the valence-band top and 1.65 eV below the conduction-band bottom. It takes more than one electron at once (negative U), and there the charge +2 lies 0.20 eV higher and +1 lies 0.36 eV higher.", "At a charge of −4, its 6 nearest O (at first 1.88 Å away) move about 0.15 Å outwards. At a charge of −2, its 6 nearest O (at first 1.88 Å away) move by up to 0.5 Å outwards and 0.1 Å inwards, and two O have formed a bond of 1.47 Å. At a charge of 0, one O atom nearby moves 1.4 Å, and then has 2 O at 1.44 Å. At a charge of +3, with three unpaired electrons and 91% of the atoms' spin on four O, one O atom nearby moves 1.4 Å, and then has 1 O at 1.30 Å, while 2 other O atoms move 0.8 Å, and 4 atoms have between them formed 2 O–O bonds of 1.26 to 1.30 Å. At a charge of +4, with two unpaired electrons and 89% of the atoms' spin on four O, one O atom nearby moves 1.4 Å, and then has 1 O at 1.28 Å, while 2 other O atoms move 0.8 to 1.0 Å, and 5 atoms have between them formed 3 O–O bonds of 1.28 to 1.45 Å.", "Where a closed shell's last filled and first empty orbitals lay close in energy and were at least partly localised, our DFT code relaxed it in r²SCAN both without spin and as a triplet. For the charge of +4, where they lay 0.86 eV apart, the triplet was then relaxed in VASP too, and there it lies 0.25 eV lower than the closed shell, and so takes its place. Our DFT code then ran HSE06 on both spins, each held at its own structure in r²SCAN. The higher spin's energy is VASP's for the closed shell plus our DFT code's difference, and its atoms' spins are our DFT code's, by Hirshfeld's partition. In HSE06 the triplet at +4 is 0.38 eV lower than the closed shell, and takes its place. No state with opposed spins and no net moment was sought.", "At a charge of +3, HSE06 leaves a force of 1.9 eV/Å, net of any in the perfect cell, on an atom, so that state might gain up to some tenths of an eV by relaxing.", "Where this defect's charge is +4, +3 or +2, an atom has left its site, or a carrier lies some way off, so the defect has no clear centre. The size correction's point charge is then put at whichever of several places, among the defect's parts, makes the correction largest. One point charge describes so extended a defect only roughly, so those energies and their levels are less sure.", "Each charge's spin was chosen at a k-point that splits degenerate levels, and in PBEsol unless another came close there or a triplet was run as above, so a higher one may be the true one. Only the nearest neighbours are listed, so longer bonds may be left out.", "HSE06 often makes so wide a gap too narrow, by a few tenths of an eV or, in the widest, by over 2 eV, so levels may lie further from one edge or both than is given, and one just inside the true gap may be missed.", "Separate calculations, on this crystal or similar ones, suggest that, at a charge of −3 or −4, the vacancy may have a lower structure than this search found, in which an atom of another element has left its own site for the empty one. So the values that this is estimated to change most aren't given, and others may be off by some tenths of an eV. The other values and notes are for the structures that were found, which may persist behind a barrier that wasn't calculated."]}, "run_times": {"this_property": ["Our DFT code, r²SCAN single point (22 atoms, 4×4×4 k-mesh): 5 s on 4 vCPUs (AMD EPYC 9R45).", "Our DFT code, HSE06 single point with band energies (22 atoms, 4×4×4 k-mesh, bands at 1 k-point): 37 s on 16 vCPUs (AMD EPYC).", "Our DFT code, r²SCAN single point with band energies (22 atoms, 5×5×5 k-mesh, bands at 4 k-points): 7 s on 4 vCPUs (AMD EPYC 9R45).", "Our DFT code, r²SCAN DFPT Γ-point phonons, permittivity and Born charges with their ground state (22 atoms, 4×4×4 k-mesh, further k-points of its own for the field's response): 2.2 min on 4 vCPUs (Intel Xeon).", "pydefect, finite-size charge corrections, 91 runs: 2 to 5 s each on 4 vCPUs, summing to 3.7 min.", "Our DFT code, r²SCAN relaxation of a supercell's atoms, to compare its spins, 2 runs (87 atoms, 1 k-point): 3.1 min (5 steps) and 14 min (spin-polarised, 10 steps) on 4 vCPUs (Intel Xeon).", "Our DFT code, HSE06 single point of a supercell, to compare its spins, 2 runs (87 atoms, 1 k-point): 7.7 min and 8.1 min (spin-polarised) on 4 vCPUs (Intel Xeon).", "Its runs, timed or not, include those on the perfect crystal, and the semilocal search for the defect's structures."]}}